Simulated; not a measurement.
{"formula": "PrScO3", "space_group": "Pnma", "property": "electronic permittivity and Born charges", "method": {"name": "HSE06 perturbation theory, with the ions held, on the structure from r²SCAN", "program": "our DFT code", "known_error": "In our tests of HSE06 on 19 crystals without moments, the electronic permittivity was typically 2% from the measured one, and at worst 35% too low, but no tested crystal had 4f in the core."}, "notes": ["The indices and the reflectance, at normal incidence, hold well below the gap and above the vibrations, and the polarisability is by Clausius and Mossotti's relation. A single permittivity is a mean over directions, and the single index and the reflectance follow from the mean electronic permittivity. The principal indices are listed lowest first, and the birefringence is their spread.", "Tensors have x along a and y in the plane of a and b, and a Born tensor is that of the atom at its site's listed position, with a row for each direction of the field. An element's sites are numbered in the structure's order.", "The structure's stability wasn't tested in HSE06.", "The remaining notes are on the crystal's structure and ground state.", "Pr is calculated as trivalent, with its 4f electrons held in the core, so their moment and levels are left out. Its PAW file is pslibrary's, regenerated with an added f projector that was set by agreement with VASP.", "Pr's filled 4f level can really lie above the anions' bands, and narrow the gap greatly.", "The gap in r²SCAN is usually too narrow, unless a real 4f level lies inside it."], "caution": "Some of these results are doubtful; see the notes after them.", "values": {"electronic_permittivity": 4.27, "refractive_index": 2.07, "principal_refractive_indices": [2.039, 2.072, 2.085], "birefringence": 0.046, "reflectance_below_the_gap": 0.121, "electronic_polarisability_Å3_per_formula_unit": 8.18, "electronic_permittivity_tensor": [[4.29, 0, 0], [0, 4.16, 0], [0, 0, 4.35]], "born_charges_e": [{"site": "Pr", "mean": 3.97, "tensor": [[4.03, 0, 0.08], [0, 3.7, 0], [0.27, 0, 4.18]]}, {"site": "Sc", "mean": 3.89, "tensor": [[3.9, -0.15, 0.14], [-0.1, 3.88, 0.13], [0.1, 0.1, 3.89]]}, {"site": "O1", "mean": -2.64, "tensor": [[-2.19, 0, -0.34], [0, -3.09, 0], [-0.35, 0, -2.62]]}, {"site": "O2", "mean": -2.61, "tensor": [[-2.87, 0.16, 0.4], [0.19, -2.24, -0.01], [0.37, -0.05, -2.72]]}]}, "measured": ["Measured on PrScO3 (Pnma): refractive index 2.2 (film, ellipsometry at 400 nm)."], "structure": {"cell": {"a": 5.812, "b": 8.054, "c": 5.618}, "sites": [["Pr", "4c", 0.0536, 0.25, 0.4855], ["Sc", "4a", 0, 0, 0], ["O", "4c", 0.4638, 0.25, 0.603], ["O", "8d", 0.2023, 0.5548, 0.7017]], "relaxed_in": "r²SCAN", "starting_structure": "a measured one from the Crystallography Open Database"}, "ground_state": {"method": "r²SCAN", "program": "our DFT code", "energy_above_hull_meV_per_atom": 0, "magnetic_order_without_4f_moments": "none"}, "notes_on_the_results": {"notes": ["The field's k-mesh was a little too coarse. So HSE06's response is corrected by two thirds of the change that r²SCAN shows from that mesh to a converged one, since HSE06's electronic permittivity changed by about that share in our tests. Uncorrected, the mean electronic permittivity is 4.24."]}, "run_times": {"this_property": ["Our DFT code, HSE06 single point (20 atoms, 12 k-points): 53 s on 16 vCPUs (Intel Xeon).", "Our DFT code, HSE06 DFPT permittivity and Born charges with their ground state (20 atoms, 12 k-points): 6.3 min on 16 vCPUs (Intel Xeon).", "Our DFT code, r²SCAN DFPT permittivity and Born charges with their ground state (20 atoms, 12 k-points): 3.7 min on 4 vCPUs (Intel Xeon).", "Our DFT code, r²SCAN DFPT permittivity and Born charges with their ground state (20 atoms, 36 k-points, 144-point k-mesh for the field's response in a reduced basis): 86 s on 16 vCPUs (AMD EPYC).", "Together these used 2.5 vCPU-hours."]}}